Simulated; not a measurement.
{"formula": "Y4Ga2O9", "space_group": "P2_1/c", "property": "point defect", "of": {"defect": "Cl on O's site", "site": ["O", "4e", 0.1882, 0.0058, 0.6052]}, "method": {"name": "HSE06 supercell at one k-point, with the atoms held where r²SCAN left them after a search in PBEsol, and corrected for its size", "program": "VASP 6.6.1, with our DFT code for the band gap and the permittivities, and pydefect 0.10.1 for the correction"}, "notes": ["Only the nearest neighbours are listed, so longer bonds may be left out.", "The remaining notes are on the crystal's structure and ground state.", "The gap in r²SCAN is typically 20 to 30% too narrow, by our tests."], "caution": "Some of these results are doubtful; see the notes after them.", "values": {"host_band_gap_eV": 5.34, "stable_charges": [1, -1], "transition_levels": [{"charges": "+1/-1", "above_valence_band_eV": 4.34, "below_conduction_band_eV": 1.0}]}, "structure": {"cell": {"a": 7.359, "b": 10.535, "c": 11.307, "beta": 107.87}, "sites": [["Y", "4e", 0.0841, 0.115, 0.4095], ["Y", "4e", 0.236, 0.6183, 0.7201], ["Y", "4e", 0.2741, 0.1001, 0.7995], ["Y", "4e", 0.4079, 0.6309, 0.058], ["Ga", "4e", 0.0851, 0.6729, 0.3914], ["Ga", "4e", 0.4463, 0.1678, 0.1209], ["O", "4e", 0.0251, 0.5149, 0.3266], ["O", "4e", 0.0351, 0.2345, 0.7478], ["O", "4e", 0.1179, 0.7393, 0.5455], ["O", "4e", 0.1882, 0.0058, 0.6052], ["O", "4e", 0.3136, 0.2356, 0.9719], ["O", "4e", 0.3213, 0.7315, 0.387], ["O", "4e", 0.3342, 0.0009, 0.3915], ["O", "4e", 0.4333, -0.0018, 0.141], ["O", "4e", 0.4783, 0.2467, 0.7688]], "relaxed_in": "r²SCAN", "starting_structure": "a calculated one from the Materials Project"}, "ground_state": {"method": "r²SCAN", "program": "our DFT code", "energy_above_hull_meV_per_atom": 29, "magnetic_order": "none"}, "notes_on_the_results": {"notes": ["Charges from +1 to −1 were calculated, in a supercell of 120 atoms whose images lie 11.4 Å apart. There, at one mean-value k-point, away from Γ, VASP relaxed 13 defect structures with PBEsol, and then, with r²SCAN, the best at each charge that the defect held. A relaxation stops, often at its first step in the second functional, once it is predicted to gain under 4 meV more in the first or 8 meV in the second, and that gain is counted. One that runs out of steps may have up to 50 meV left. The size correction (after Kumagai and Oba) uses a static permittivity of 12.8 to 14.7 by axis. Of three sites it is on the one that is lowest at a charge of +1, by 1.59 and 1.82 eV in PBEsol. Its other charges were started only there, and on another site its levels may differ. Of the nine sites that O has, only three were calculated.", "VASP then ran HSE06 on three of the defect's structures and on the perfect cell, with the atoms held. Those are the states that were stable in r²SCAN or might become so, and the hybrid hasn't tested any other charge. The valence-band top is the perfect cell's highest level, moved by r²SCAN's step from its k-point to the true top, and the gap of 5.3 eV is HSE06's by our DFT code.", "As the Fermi level rises through the gap, the defect's charge goes from +1 to −1. (+1/−1) lies 4.34 eV above the valence-band top and 1.00 eV below the conduction-band bottom. It takes more than one electron at once (negative U), and there the charge 0 lies 0.51 eV higher.", "Counting from the valence-band top, the study from r²SCAN's energies, in the same gap, has (+1/−1) at 4.21 eV.", "At a charge of +1, it has 4 Y at 2.66 to 2.76 Å and 4 O at 3.03 to 3.21 Å, where O had 4 Y at 2.32 to 2.40 Å and 3 O at 2.90 to 3.28 Å, and lies 0.3 Å off the site. At a charge of −1, it has 4 Y at 2.67 to 2.80 Å and 4 O at 3.01 to 3.24 Å, where O had 4 Y at 2.32 to 2.40 Å and 3 O at 2.90 to 3.28 Å, and 2 Ga atoms have moved 0.6 to 0.7 Å off their sites.", "HSE06 often makes so wide a gap too narrow, by a few tenths of an eV or, in the widest, by over 2 eV, so levels may lie further from one edge or both than is given, and one just inside the true gap may be missed."], "on_the_method": {"known_error": "Twenty donors' levels were 0.13 eV from measured ones on average, but the eight deeper than 0.1 eV were 0.3 off and the worst 1.2."}}, "run_times": {"this_property": ["Our DFT code, r²SCAN single point (60 atoms, 12 k-points): 13 s on 16 vCPUs (Intel Xeon).", "Our DFT code, HSE06 single point with band energies (60 atoms, 6 k-points, bands at 1 k-point): 2.7 min on 32 vCPUs (Intel Xeon).", "Our DFT code, r²SCAN single point with band energies (60 atoms, 24 k-points, bands at 4 k-points): 22 s on 16 vCPUs (Intel Xeon).", "Our DFT code, r²SCAN DFPT Γ-point phonons, permittivity and Born charges with their ground state (60 atoms, 12 k-points, further k-points of its own for the field's response): 8.4 min on 16 vCPUs (Intel Xeon).", "pydefect, finite-size charge corrections, 14 runs: 2 to 4 s each on 4 vCPUs, summing to 39 s.", "Its runs, timed or not, include those on the perfect crystal, and the semilocal search for the defect's structures."]}}